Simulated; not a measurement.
{"formula": "CdSe", "space_group": "F-43m", "property": "the elastic constants, and the bulk, shear and Young's moduli", "method": {"name": "small strains, starting from the crystal as relaxed in LDA", "program": "our DFT code", "run_in": "LDA", "as_run": ["Our DFT code strained the relaxed crystal, in LDA."], "in_general": "The cell is strained slightly along each independent direction, its atoms are relaxed, and the elastic constants are read from the stresses, in the ground state's own method and magnetic order. The moduli are Hill's means for a dense polycrystal at 0 K. They say how a perfect crystal gives at first, and nothing of when it yields or breaks. Our DFT code, VASP or ABINIT gives the forces and stresses, and our own scripts fit the constants to them. Outside our DFT code they also relax the atoms, and they correct VASP's stress for its cutoff."}, "notes": ["Our DFT code strained the relaxed crystal, in LDA."], "values": {"bulk_modulus_in_GPa": 58, "shear_modulus_in_GPa": 16, "Young's_modulus_in_GPa": 45}, "structure": {"cell": {"a": 6.007}, "sites": [["Cd", "4a", 0, 0, 0], ["Se", "4c", 0.25, 0.25, 0.25]], "relaxed_in": "LDA", "starting_structure": "a calculated one from the Materials Project"}, "notes_on_the_results": {"notes": ["Elastic constants in GPa (atoms relaxed under strains of about 1%): C₁₁ = 70.4, C₁₂ = 51.8, C₄₄ = 24.1.", "A polycrystal, by Hill's mean: bulk modulus 58.0 GPa, shear modulus 16.4 GPa, Young's modulus 45.1 GPa, Poisson's ratio 0.37."]}, "run_times": {"this_calculation": ["Our DFT code, LDA relaxation in a fixed cell for the elastic constants, 2 runs (2 atoms, 19×19×19 k-mesh, 3 steps): 12 to 20 s each on 16 vCPUs."]}}